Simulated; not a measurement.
{"formula": "Bi12GeO20", "space_group": "I23", "property": "the band gap as a Kohn–Sham gap plus an explicit derivative discontinuity", "method": {"name": "the GLLB-SC potential, starting from the crystal as relaxed in r²SCAN", "program": "GPAW 26.7.0", "run_in": "GLLB-SC", "in_general": "Kuisma and colleagues' potential (2010) models exact exchange, and jumps when an electron is added. It runs self-consistently on the ground state's structure, in any antiferromagnetic order, without spin–orbit coupling. Against measured gaps (Tran and Blaha's list, 2017), at measured cells, ours err by 0.35 eV without bias for 29 common s–p semiconductors. They average 0.8 eV too high for 19 wide-gap insulators, and 0.9 too low for four copper(I) compounds. GPAW gives the levels and the discontinuity, and our own scripts find the band edges. Any check in JDFTx uses pseudopotentials from an atomic solver of our own, since it can't read GPAW's files."}, "values": {"band_gap_in_GLLB-SC_in_eV": 4.63, "excess_of_the_least_direct_gap_over_the_band_gap_in_GLLB-SC_in_eV": 0.27}, "structure": {"cell": {"a": 10.191}, "sites": [["Bi", "24f", 0.0165, 0.1762, 0.6813], ["Ge", "2a", 0, 0, 0], ["O", "8c", 0.1003, 0.1003, 0.1003], ["O", "8c", 0.3049, 0.3049, 0.3049], ["O", "24f", 0.0127, 0.3663, 0.2515]], "relaxed_in": "r²SCAN", "starting_structure": "a measured one from the Crystallography Open Database"}, "notes_on_the_results": {"notes": ["Band gap in GLLB-SC, by GPAW, on the structure that r²SCAN gave: 4.63 eV, indirect, from Γ to H. The least direct gap is 4.90 eV, at a point near k = (0.53, 0, 0). Here k is in the reciprocal axes of the conventional cell.", "The Kohn–Sham levels lie 3.34 eV apart, and the derivative discontinuity raises the empty ones by 1.29 eV.", "Band gap in r²SCAN itself, by our DFT code in the ground state: 2.94 eV, indirect, from Γ to H."]}, "run_times": {"this_calculation": ["GPAW, GLLB-SC ground state and band-edge search (33 atoms, 3×3×3 k-mesh): 39 min on 16 vCPUs (AMD EPYC)."]}}